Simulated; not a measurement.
{"formula": "BaIrO5", "space_group": "P-1", "property": "pair of antisites", "of": {"defect": "Ba and Ir on each other's sites", "charge": 0}, "method": {"name": "r²SCAN supercell, relaxed in a fixed cell", "program": "dft", "known_error": "It wasn't checked against measurement; in our tests larger cells changed it by up to 0.52 eV, and may change it by more where the two atoms aren't neighbours or leave their sites."}, "notes": ["Only the neutral defect was calculated, though in a crystal with a gap a charged one may cost less.", "The values leave out spin–orbit coupling.", "The remaining notes are on the crystal's structure and ground state.", "r²SCAN can choose the wrong magnetic order, or give one to a crystal that really has none."], "caution": "The crystal's structure or ground state is in some doubt; see the notes after the results.", "structure": {"cell": {"a": 4.829, "b": 5.958, "c": 6.913, "alpha": 78.86, "beta": 83.51, "gamma": 89.91}, "sites": [["Ba", "2i", 0.1154, 0.2105, 0.1823], ["Ir", "2i", 0.4539, 0.6832, 0.3132], ["O", "2i", 0.1787, 0.7108, 0.1503], ["O", "2i", 0.2614, 0.8355, 0.4815], ["O", "2i", 0.2837, 0.396, 0.4865], ["O", "2i", 0.343, 0.0675, 0.8244], ["O", "2i", 0.3587, 0.5126, 0.8224]], "relaxed_in": "r²SCAN", "starting_structure": "a calculated one from the Alexandria database"}, "values": {"energy_to_exchange_two_nearby_atoms_eV": null}, "ground_state": {"method": "r²SCAN", "program": "dft", "energy_above_hull_meV_per_atom": 127, "magnetic_order": "antiferromagnetic"}, "notes_on_the_results": {"notes": ["Its energy isn't settled. The relaxation of one of its forms didn't finish, and that may lie lower than the rest. Of the 50 atoms over 5.1 Å away, it moves 1 by more than the 0.5 Å that is allowed. The largest such move is O's 0.53 Å, so the supercell may be too small for it, or the crystal unstable. It changes the moments of atoms over 5.1 Å away by up to 0.3 μB, so the supercell has left the crystal's magnetic state. In a supercell of 112 atoms that repeats every 11.9 Å, the calculation gave 2.13 eV for the exchange of Ba–Ir (3.55 Å). That is after 0.05 eV was taken off, by an estimate, for electrons or holes that crowd the bands. The cell's net moment changed by 1.84 μB. A lone swap's energy in this crystal may be very different, so nothing here counts as a value. A learned potential (PET-OMat) finds the crystal itself ready to distort, which may be its own error, so DFT started from the undistorted crystal. Other minima weren't looked for, and one may be lower.", "The remaining notes are on the crystal's structure and ground state.", "In r²SCAN, a gap as narrow as this crystal's is often half the real one, or less."]}, "run_times": {"this_property": ["The learned potential PET-OMat, relaxations of a supercell with an antisite pair (112 atoms, 3 defect positions): 1.8 min on 16 vCPUs (AMD EPYC).", "r²SCAN relaxation in a fixed cell, 4 runs (112 atoms, 8 k-points, spin-polarised): from 2.3 min (9 steps) to 23 min (47 steps) on 16 vCPUs, summing to 49 min.", "r²SCAN single point, 11 runs (spin-polarised): from 30 s (28 atoms, 32 k-points) to 14 min (112 atoms, 36 k-points) on 16 vCPUs, summing to 48 min.", "r²SCAN relaxation in a fixed cell, with its SCF unconverged (112 atoms, 8 k-points, spin-polarised, 23 steps): 3.9 h on 16 vCPUs (Intel Xeon).", "r²SCAN relaxation in a fixed cell, unfinished (112 atoms, 8 k-points, spin-polarised): 6.3 h on 32 vCPUs (Intel Xeon).", "Together these used 289 vCPU-hours.", "Its runs, timed or not, include those on the perfect crystal."]}}